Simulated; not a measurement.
{"formula": "AgPdSe3", "space_group": "C2/m", "property": "Bader charges", "method": {"name": "r²SCAN, with Bader's analysis of the density", "program": "our DFT code", "known_error": "In our tests on over 100 crystals, our DFT code's and VASP's mean charges of an element differed by 0.01 e in the median, and by about 0.3 e at most, in perchlorates, where our DFT code's match a calculation with all the electrons."}, "notes": ["Sites are numbered by element in the order of the structure's list, and are given only where an element's atoms differ by 0.05 e or more.", "A Bader charge is not an oxidation state: in a salt it's usually smaller, and in an alloy it also counts how the atoms share the space.", "Our own script averages the atoms' charges, and gives any maximum of the density on a bond between two like atoms of a non-metal or metalloid to those atoms.", "Electrons between the atoms, as in an electride, count as an atom's unless the density has a maximum there."], "values": {"mean_charges_e": {"Ag": 0.32, "Pd": 0.25, "Se": -0.19}, "charges_of_unlike_sites_e": {"Se1": -0.25, "Se2": -0.16}, "mean_basin_volumes_Å3": {"Ag": 20.7, "Pd": 16.8, "Se": 24.0}}, "structure": {"cell": {"a": 6.96, "b": 12.258, "c": 5.915, "beta": 119.73}, "sites": [["Ag", "4i", 0.1237, 0, 0.2871], ["Pd", "4g", 0, 0.3329, 0], ["Se", "4i", 0.4841, 0, 0.2381], ["Se", "8j", 0.0784, 0.1877, 0.7383]], "relaxed_in": "r²SCAN", "starting_structure": "a calculated one from the Alexandria database"}, "ground_state": {"method": "r²SCAN", "program": "our DFT code", "energy_above_hull_meV_per_atom": 60, "magnetic_order": "none"}, "run_times": {"this_property": ["Our DFT code, r²SCAN single point with Bader charges (10 atoms, 384 k-points): 15 s on 16 vCPUs (AMD EPYC)."]}}